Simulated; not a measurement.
{"material": "amorphous Y₃₃Ti₂₈Si₂₀Ta₁₉ oxide", "family": "amorphous high-κ oxides", "design": {"base": "Y", "second": "Ti", "second_percent": 28, "third": "Si", "third_percent": 20, "fourth": "Ta", "fourth_percent": 19, "nitrogen": 0}, "nominal_atomic_percent": {"O": 65.87, "Si": 6.83, "Ta": 6.48, "Ti": 9.56, "Y": 11.26}, "method": "One cell of this glass, which learned potentials quenched from the melt and DFT then relaxed. One cell's values scatter about the glass's. Springs kept the hot anions from pairing. So fast a quench leaves more disorder than a real glass has, and the composition may really crystallise or unmix. VASP then calculated the cells in r²SCAN+rVV10 at one k-point, without spin. A cell counts as relaxed if no force is over 0.15 eV/Å. A learned potential proposes how the ions follow a strain or a field, and directions in which it slides are pinned. That can leave one cell's modulus a fifth too high. The moduli are Voigt's averages, an upper bound. Neighbours are counted within 1.32 times the cation's usual distance to its three nearest anions, and their means are over the cations. The mean bond length averages each kind of bond's median. The formation energy is from the elements' crystals and molecules, whose runs had their own cutoff and k-meshes, with no correction. The electrons' responses are plain r²SCAN's. The spectrum is of independent electrons on a finer mesh, with the empty bands raised by HSE06's shift. Tauc's line is fitted where α is 30,000 to 200,000 per cm, and no gap is given where it ends well below the cells' lowest transitions. The index is at 633 nm, from ε∞ in a finite field, with that spectrum's dispersion.", "check_against_measurements": {"summary": "Against measurements on dense films and bulk glasses of oxides and oxynitrides, this method's mean error, and its root-mean-square error in a change, were: density 1% low and 5% (45 cases); Young's modulus 18% low and 21% (29 cases); index 1% high and 3% (34 cases); dielectric constant κ 3% low and 37% (76 cases); Tauc gap 13% low and 23% (31 cases, and 1 with no value). Over amorphous materials of all sorts, they were 1% high and 2% for 50 bond lengths, and 1% high and 13% for 53 coordination numbers. No formation energy or thermal conductivity was compared.", "properties": {"density": {"bar": "met", "least_change_taken_as_resolved": "12%"}, "Young's modulus": {"bar": "missed, with an error in a change of 21% (23% among films), against a bar of 11% and 64% for predicting no change", "least_change_taken_as_resolved": "26%"}, "refractive index": {"bar": "missed, with an error in a change of 4.1% among films, against a bar of 3.5% and 19% for predicting no change", "least_change_taken_as_resolved": "7%"}, "dielectric constant κ": {"bar": "missed, with an error in a change of 37% (45% among films), against a bar of 15% and 90% for predicting no change", "least_change_taken_as_resolved": "57%"}, "Tauc gap": {"bar": "missed, with an error in a change of 23%, against a bar of 9% and 39% for predicting no change", "least_change_taken_as_resolved": "26%"}, "mean bond length": {"bar": "missed, with an error in a change of 2.7% among films, against a bar of 2% and 22% for predicting no change", "least_change_taken_as_resolved": "4%"}, "mean coordination number": {"bar": "missed, with an error in a change of 13% (15% among films), against a bar of 10% and 69% for predicting no change", "least_change_taken_as_resolved": "17%"}}}, "atoms_in_the_cell": {"O": 66, "Si": 7, "Ta": 7, "Ti": 9, "Y": 11}, "density_g_per_cm3": 5.387, "youngs_modulus_gpa": 119.436, "mean_coordination": 5.794, "mean_bond_length_angstrom": 2.062, "formation_energy_ev_per_atom": -3.38, "bulk_modulus_gpa": 101.778, "shear_modulus_gpa": 45.781, "failures": [], "structure_from_the_learned_potential": {"cubic_cell_side_angstrom": 10.675, "positions_angstrom": {"O": [[6.161, 2.135, 6.021], [7.259, 8.277, 1.623], [5.904, 8.017, 10.2], [10.173, 3.225, 9.887], [8.094, 6.789, 9.447], [4.475, 4.951, 3.667], [7.76, 4.019, 9.939], [3.114, 7.826, 10.473], [4.146, 0.781, 4.191], [2.642, 9.262, 6.895], [1.789, 5.034, 4.621], [3.024, 5.381, 7.17], [10.089, 8.818, 10.408], [3.785, 3.214, 5.759], [8.95, 4.314, 5.083], [10.413, 5.959, 3.515], [6.778, 2.372, 0.756], [0.37, 3.452, 5.977], [2.103, 7.059, 2.27], [6.956, 7.317, 6.726], [10.491, 1.151, 7.474], [1.353, 5.327, 10.001], [4.382, 10.048, 9.147], [4.162, 7.165, 5.334], [9.693, 5.525, 0.292], [0.284, 0.686, 3.378], [2.878, 1.621, 10.199], [6.36, 4.579, 6.073], [9.083, 6.994, 5.346], [0.956, 3.807, 1.356], [6.473, 2.469, 3.307], [6.878, 9.484, 8.373], [9.35, 8.376, 7.637], [6.527, 10.37, 3.446], [4.541, 5.84, 1.022], [4.174, 3.516, 8.955], [10.585, 0.994, 0.612], [1.6, 2.998, 8.313], [6.292, 7.361, 3.908], [5.77, 5.598, 8.797], [0.978, 6.997, 5.856], [7.221, 5.815, 1.123], [6.173, 1.264, 8.365], [0.255, 9.77, 5.609], [4.327, 8.489, 2.042], [1.749, 9.383, 1.213], [1.858, 7.361, 8.366], [2.055, 1.169, 5.577], [1.43, 10.085, 8.948], [2.299, 1.102, 1.884], [4.341, 7.603, 8.045], [8.51, 2.864, 7.567], [3.397, 1.283, 7.645], [9.352, 2.682, 1.974], [4.776, 0.69, 1.264], [8.103, 9.53, 5.681], [9.613, 8.642, 3.055], [7.021, 4.922, 3.661], [8.551, 0.74, 9.572], [3.872, 3.208, 1.453], [10.201, 5.143, 7.572], [5.166, 10.315, 6.523], [1.821, 2.754, 3.527], [8.023, 0.371, 1.424], [2.546, 9.489, 3.897], [8.474, 1.654, 5.044]], "Si": [[0.254, 4.443, 0.055], [8.4, 8.079, 6.372], [5.578, 10.454, 8.151], [3.529, 1.7, 1.002], [3.027, 2.399, 8.781], [2.849, 8.174, 1.362], [8.099, 5.513, 10.457]], "Ta": [[10.487, 5.421, 5.315], [4.407, 1.443, 5.938], [8.573, 2.022, 0.259], [5.563, 5.869, 4.842], [1.25, 10.598, 6.849], [10.364, 3.213, 7.816], [7.414, 3.23, 4.862]], "Ti": [[2.705, 6.969, 6.644], [0.642, 10.091, 10.639], [6.33, 0.96, 2.182], [6.184, 7.273, 8.421], [5.701, 7.416, 1.162], [2.046, 3.351, 5.211], [3.051, 8.858, 8.793], [0.392, 2.069, 2.132], [2.18, 0.542, 3.704]], "Y": [[8.798, 10.476, 3.773], [7.915, 9.289, 10.443], [2.612, 4.904, 2.458], [6.329, 3.529, 8.175], [10.444, 6.996, 8.874], [4.861, 9.139, 4.305], [3.489, 5.724, 9.356], [8.35, 6.852, 3.038], [5.857, 4.171, 1.851], [8.261, 0.618, 7.217], [0.771, 8.092, 3.899]]}}, "structure_relaxed_by_dft": {"cubic_cell_side_angstrom": 10.658, "positions_angstrom": {"O": [[6.169, 2.124, 6.028], [7.264, 8.256, 1.603], [5.875, 7.996, 10.184], [10.163, 3.23, 9.867], [8.077, 6.777, 9.43], [4.471, 4.942, 3.659], [7.764, 3.997, 9.924], [3.082, 7.82, 10.449], [4.137, 0.797, 4.177], [2.633, 9.249, 6.883], [1.803, 5.051, 4.62], [3.029, 5.349, 7.148], [10.072, 8.814, 10.408], [3.813, 3.216, 5.733], [8.958, 4.303, 5.074], [10.409, 5.957, 3.501], [6.747, 2.369, 0.751], [0.391, 3.468, 5.97], [2.106, 7.054, 2.272], [6.934, 7.292, 6.704], [10.482, 1.169, 7.468], [1.364, 5.327, 10.001], [4.359, 10.022, 9.13], [4.168, 7.161, 5.323], [9.679, 5.526, 0.296], [0.275, 0.7, 3.39], [2.852, 1.602, 10.185], [6.36, 4.569, 6.069], [9.073, 6.973, 5.344], [0.946, 3.802, 1.371], [6.473, 2.454, 3.311], [6.855, 9.444, 8.36], [9.327, 8.371, 7.636], [6.514, 10.343, 3.431], [4.525, 5.832, 1.021], [4.167, 3.507, 8.963], [10.551, 1.009, 0.619], [1.6, 3.018, 8.311], [6.282, 7.345, 3.87], [5.771, 5.579, 8.797], [0.982, 7.007, 5.843], [7.202, 5.796, 1.122], [6.152, 1.247, 8.354], [0.237, 9.77, 5.597], [4.322, 8.483, 2.029], [1.735, 9.38, 1.228], [1.871, 7.323, 8.337], [2.059, 1.172, 5.575], [1.41, 10.054, 8.936], [2.276, 1.104, 1.891], [4.333, 7.579, 8.027], [8.488, 2.863, 7.533], [3.383, 1.287, 7.633], [9.318, 2.704, 1.954], [4.756, 0.672, 1.261], [8.074, 9.505, 5.661], [9.598, 8.624, 3.046], [7.023, 4.909, 3.669], [8.541, 0.734, 9.543], [3.862, 3.194, 1.453], [10.187, 5.15, 7.565], [5.157, 10.284, 6.51], [1.821, 2.764, 3.534], [8.012, 0.377, 1.419], [2.553, 9.475, 3.895], [8.474, 1.634, 5.038]], "Si": [[0.259, 4.443, 0.063], [8.382, 8.063, 6.361], [5.561, 10.42, 8.137], [3.511, 1.687, 1.003], [3.016, 2.396, 8.777], [2.841, 8.173, 1.357], [8.085, 5.502, 10.443]], "Ta": [[10.491, 5.423, 5.309], [4.412, 1.435, 5.933], [8.552, 2.033, 0.244], [5.57, 5.86, 4.835], [1.244, 10.591, 6.84], [10.35, 3.218, 7.803], [7.421, 3.223, 4.869]], "Ti": [[2.713, 6.941, 6.621], [0.631, 10.094, 10.632], [6.316, 0.956, 2.173], [6.172, 7.257, 8.406], [5.695, 7.401, 1.166], [2.071, 3.371, 5.214], [3.028, 8.84, 8.772], [0.378, 2.077, 2.153], [2.184, 0.548, 3.71]], "Y": [[8.78, 10.457, 3.759], [7.899, 9.276, 10.418], [2.613, 4.902, 2.447], [6.315, 3.509, 8.165], [10.437, 7.006, 8.88], [4.857, 9.127, 4.285], [3.493, 5.712, 9.351], [8.352, 6.828, 3.021], [5.84, 4.156, 1.863], [8.253, 0.606, 7.198], [0.778, 8.088, 3.878]]}}, "run_times": ["melt and quench on the learned potential PET-MAD-S 1.6 (with VASP's single points, to correct its pressure), 6 runs (100 to 103 atoms): 3,450 to 9,964 s each on 4 vCPUs (AMD EPYC, Intel Xeon).", "r²SCAN+rVV10 relaxation in VASP, 6 runs (100 to 103 atoms): 294 to 2,612 s each on 16 vCPUs (AMD EPYC, Intel Xeon).", "r²SCAN response to a field in VASP, 4 runs (100 to 103 atoms): 850 to 1,352 s each on 16 vCPUs (AMD EPYC, Intel Xeon).", "r²SCAN+rVV10 force constants in VASP, 4 runs (100 to 103 atoms): 490 to 930 s each on 16 vCPUs (AMD EPYC, Intel Xeon).", "r²SCAN+rVV10 elastic constants in VASP, 6 runs (100 to 103 atoms): 625 to 939 s each on 16 vCPUs (AMD EPYC, Intel Xeon).", "HSE06 levels in VASP, 4 runs (100 to 103 atoms): 167 to 465 s each on 16 vCPUs (AMD EPYC).", "r²SCAN optical spectrum in VASP, 4 runs (100 to 103 atoms): 505 to 1,549 s each on 16 vCPUs (AMD EPYC, Intel Xeon)."]}